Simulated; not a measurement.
{"formula": "Rb3Bi2NpS6", "space_group": "C2/m", "property": "band gap", "method": {"name": "HSE06, without phonons or spin–orbit coupling", "program": "dft", "known_error": "We have no test on such magnets, and in our tests on four magnetic dioxides of actinides HSE06 missed the measured gap by 0.3 eV on average."}, "notes": ["Whether the gap is direct is judged in the zone of the magnetic cell, which is twice as large as the crystal's primitive cell and folds its bands.", "Spin–orbit coupling, which is left out, may narrow this gap.", "In our tests on 266 insulators with bismuth, it took 0.45 eV off the gap in the median, and up to 1.7.", "HSE06 with spin–orbit coupling isn't set up here for magnets.", "The remaining notes are on the crystal's structure and ground state.", "A partly filled 5f shell has several states in r²SCAN, and a calculation can end in one that is up to 0.1 eV per atom above the lowest, with another gap and another ranking of the magnetic orders.", "The ground state's moments on neptunium are the spins alone, without the orbital moments that spin–orbit coupling brings. The real moments on neptunium, and their order, may be quite different, or they may vanish.", "r²SCAN puts the filled 5f levels of neptunium too high and the empty ones too low, so the real gap may be much wider than r²SCAN's.", "The ground state's two gaps alone don't show whether spin–orbit coupling has inverted the bands.", "r²SCAN+rVV10 can choose the wrong magnetic order, or give one to a crystal that really has none."], "caution": "The crystal's structure or ground state is in some doubt; see the notes after the results.", "values": {"band_gap_eV": 2.06, "gap_type": "indirect", "least_direct_gap_eV": 2.13, "band_gap_with_spin_orbit_eV": null}, "structure": {"cell": {"a": 7.19, "b": 12.453, "c": 8.001, "beta": 107.42}, "sites": [["Rb", "2a", 0, 0, 0], ["Rb", "4g", 0, 0.3323, 0], ["Bi", "4h", 0, 0.1665, 0.5], ["Np", "2d", 0, 0.5, 0.5], ["S", "4i", 0.2354, 0, 0.7017], ["S", "8j", 0.2331, 0.3341, 0.7014]], "relaxed_in": "r²SCAN+rVV10", "starting_structure": "a calculated one from the Alexandria database"}, "ground_state": {"method": "r²SCAN+rVV10", "program": "dft", "energy_above_hull_meV_per_atom": 0, "band_gap_eV": 1.1, "band_gap_with_spin_orbit_eV": 0.4, "magnetic_order": "antiferromagnetic", "kind_of_order_is_decided_in_this_method": false}, "notes_on_the_results": {"notes": ["The remaining notes are on the crystal's structure and ground state.", "Its orders lie further apart than couplings of spins could put them, mostly by their fillings of the 5f orbitals, so the order is in doubt."]}, "run_times": {"this_property": ["HSE06 single point with band energies, 2 runs (24 atoms, 12 k-points, bands at 6 k-points, spin-polarised): 8.8 to 13 min each on 32 vCPUs (Intel Xeon).", "PBEsol+U single point, 2 runs (24 atoms, 4 k-points, spin-polarised): 20 s to 6.4 min each on 4 vCPUs (Intel Xeon).", "PBEsol+U search for the lowest filling of the orbitals (24 atoms, 4 k-points, spin-polarised, light settings): 4.1 min on 4 vCPUs (Intel Xeon).", "Together these used 13 vCPU-hours."]}}